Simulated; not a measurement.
{"formula": "ZrNbW6", "space_group": "P4/mmm", "property": "relaxed structure and formation energy", "method": {"name": "r²SCAN", "program": "our DFT code", "known_error": "On alloys and other crystals with few anions or none in our tests, it missed measured formation enthalpies by 0.05 eV per atom and volumes by 1.5% on average. Its competing phases and elements may have used any of our builds. Put on one zero, their energies agreed within 0.13 meV per atom in nine of ten, but about one magnetic run in fifty ended in another state."}, "notes": ["A learned potential took the relaxation's first steps, and DFT finished it. No distortion of lower symmetry was looked for, except any that an order of spins or orbitals brings, so the crystal may be unstable against one.", "The values with spin–orbit coupling rest on a further run, with no atom moved. All the others leave it out. In our tests on six compounds, our DFT code and VASP differed by 0.01 eV per atom on average in the coupling's effect on the formation energy.", "The hull is built from a list of measured and predicted phases of these elements, in the same method. Most of those were relaxed by a learned potential and then loosely by DFT, which in a few left the potential's cell as it was.", "In our tests the cohesive energies of 22 transition metals missed by 0.4 eV per atom on average, and a compound carries its elements' errors in proportion.", "The states at the Fermi level are averaged over about 0.1 eV.", "A label such as W1 counts that element's sites, in the structure's order.", "The formation energy is relative to ω-Zr (lower in r²SCAN than its usual form), bcc Nb and bcc W.", "Our list of phases has no other structure of this formula, so none was compared."], "structure": {"cell": {"a": 4.546, "c": 6.433}, "sites": [["Zr", "1a", 0, 0, 0], ["Nb", "1d", 0.5, 0.5, 0.5], ["W", "1b", 0, 0, 0.5], ["W", "1c", 0.5, 0.5, 0], ["W", "4i", 0, 0.5, 0.254]], "relaxed_in": "r²SCAN", "before_relaxation": {"source": "a calculated one from the Open Quantum Materials Database", "space_group": "P4/mmm", "cell": {"a": 4.568, "c": 6.465}, "sites": [["Zr", "1a", 0, 0, 0], ["Nb", "1d", 0.5, 0.5, 0.5], ["W", "1b", 0, 0, 0.5], ["W", "1c", 0.5, 0.5, 0], ["W", "4i", 0, 0.5, 0.254]]}}, "values": {"formation_energy_eV_per_atom": 0.022, "energy_above_hull_meV_per_atom": 106, "cohesive_energy_eV_per_atom": 7.47, "band_gap_eV": 0.0, "states_at_fermi_level_per_eV_per_atom": 0.49, "unenhanced_sommerfeld_coefficient_mJ_per_K2_per_mol_of_atoms": 1.15, "density_g_per_cm3": 16.08, "volume_Å3_per_atom": 16.62, "magnetic_order": "none", "formation_energy_with_spin_orbit_eV_per_atom": 0.033, "band_gap_with_spin_orbit_eV": 0.0, "states_at_fermi_level_with_spin_orbit_per_eV_per_atom": 0.46, "dimensions_of_bonding": 3, "is_polar": false, "nearest_neighbours_Å": {"Nb–W": 2.77, "W–W": 2.77, "Zr–W": 2.8}, "neighbours": {"Zr": "14 W (8 at 2.80, 4 at 3.21 and 2 at 3.22 Å)", "Nb": "14 W (8 at 2.77, 4 at 3.21 and 2 at 3.22 Å)", "W1": "8 W at 2.77 Å, 4 Nb at 3.21 Å and 2 Zr at 3.22 Å", "W2": "8 W at 2.80 Å, 4 Zr at 3.21 Å and 2 Nb at 3.22 Å", "W3": "2 Nb at 2.77 Å, 10 W (4 at 2.77 to 2.80 and 6 at 3.17 to 3.27 Å) and 2 Zr at 2.80 Å"}, "lowest_mixture_of_other_formulas": [{"formula": "NbW5", "space_group": "Cmmm", "share_of_atoms": 0.375, "formation_energy_eV_per_atom": -0.05, "structure_is_from": "Alexandria"}, {"formula": "ZrW2", "space_group": "Fd-3m", "share_of_atoms": 0.375, "formation_energy_eV_per_atom": -0.135, "structure_is_from": "the Materials Project"}, {"formula": "NbW3", "space_group": "Fm-3m", "share_of_atoms": 0.25, "formation_energy_eV_per_atom": -0.062, "structure_is_by_analogy": true}], "energy_above_that_mixture_meV_per_atom": 106}, "notes_on_the_results": {"notes": ["No lower state came from starting with parallel or opposed spins."]}, "run_times": {"relaxation_and_ground_state": ["The learned potential PET-MAD, first guess at the structure, which DFT may not use (8 atoms): 11 s on 4 vCPUs (Intel Xeon).", "Our DFT code, r²SCAN single point, 11 runs: from 13 s (8 atoms, 256 k-points, light settings) to 47 s (16 atoms, 128 k-points, spin-polarised, light settings) on 4 vCPUs (Intel Xeon), summing to 4.7 min.", "Our DFT code, r²SCAN relaxation (8 atoms, 256 k-points, 5 steps): 15 s on 4 vCPUs (Intel Xeon).", "Our DFT code, r²SCAN single point with band energies (8 atoms, 360 k-points, bands at 160 k-points): 17 s on 4 vCPUs (Intel Xeon).", "Our DFT code, r²SCAN single point with density of states (8 atoms, 245 k-points, 1,960-point k-mesh for the density of states): 16 s on 4 vCPUs (Intel Xeon).", "Our DFT code, r²SCAN+SOC single point with density of states (8 atoms, 245 k-points, 1,960-point k-mesh for the density of states): 17 s on 16 vCPUs (AMD EPYC).", "Together these used 27 vCPU-minutes."]}}